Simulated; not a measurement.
{"formula": "CuAl2O4", "space_group": "Fd-3m", "property": "relaxed structure and ground state", "method": {"name": "r²SCANh", "program": "dft", "in_general": "The crystal is relaxed with density functional theory in a plane-wave PAW code, using r²SCANh, a hybrid of r²SCAN with a tenth of exact exchange, with spin. DFT starts from a learned potential's guess (PET-MAD or PET-OMat) where that lies near the starting structure, and from the starting structure too where the guess goes far. A few collinear magnetic orders are tried wherever a moment survives, and the relaxation keeps the starting symmetry unless such an order lowers it. All this is at 0 K, for perfectly ordered crystals, without zero-point energy, spin–orbit coupling, a Hubbard U or long-range dispersion forces. Here r²SCAN relaxes each crystal first and searches its magnetic orders. r²SCANh then relaxes it again on a coarser k-mesh, and its energy is corrected to the usual mesh by the change that r²SCAN shows between the two. That leaves an error of about 2 meV per atom in an insulator, and up to 20 in a metal. Where both functionals give a crystal no moments and a gap of over 0.15 eV, and r²SCAN shows that the coarser mesh displaces its structure, that is corrected in the same way.", "caveats": ["It is calculated as a normal spinel, with all the Cu on the tetrahedral sites. Real samples are partly inverted."]}, "values": {"volume_Å3_per_atom": 9.35, "density_g_per_cm3": 4.61, "formation_energy_eV_per_atom": -2.568, "band_gap_eV": 1.88, "least_direct_gap_eV": 1.91, "magnetic_order": "antiferromagnetic", "net_spin_moment_μB_per_formula_unit": 0.0, "largest_atomic_spin_moment_μB": 0.75}, "structure": {"origin_choice": 2, "cell": {"a": 8.06}, "sites": [["Cu", "8a", 0.125, 0.125, 0.125], ["Al", "16d", 0.5, 0.5, 0.5], ["O", "32e", 0.2643, 0.2643, 0.2643]], "relaxed_in": "r²SCANh", "starting_structure": "a calculated one from the Materials Project", "before_relaxation": {"space_group": "Fd-3m", "origin_choice": 2, "cell": {"a": 8.062}, "sites": [["Cu", "8a", 0.125, 0.125, 0.125], ["Al", "16d", 0.5, 0.5, 0.5], ["O", "32e", 0.2645, 0.2645, 0.2645]]}}, "notes_on_the_results": {"notes": ["Relaxed CuAl₂O₄: space group Fd-3m, 14 atoms in the primitive cell, 9.35 Å³ per atom, 4.61 g/cm³", "Neighbours: Cu has 4 O at 1.94 Å [CuO₄ tetrahedron]. Al has 6 O at 1.91 Å [AlO₆ octahedron, angles 83 to 97°]. O has 3 Al at 1.91 Å and 1 Cu at 1.94 Å. The shortest Al–Al distance is 2.85 Å, Cu–Al 3.34 Å and Cu–Cu 3.49 Å.", "Formation energy: −2.568 eV per atom, from fcc Cu (space group Fm-3m), fcc Al (space group Fm-3m) and O₂ molecules.", "Magnetism: antiferromagnetic, with no net moment. Spins are opposed in 1/4 of the Cu–Cu pairs at 3.49 Å. The spins form (111) layers 1.2 to 3.5 Å apart, two up and two down. The moments within atomic spheres, whose radii are about 0.4 of each atom's shortest bond and so grow with it, are Cu ±0.75; O ±0.09 and ±0.01 μB. r²SCAN searched the magnetic orders from 20 collinear starts, and its best with opposed spins was then relaxed in r²SCANh, as were parallel spins. In r²SCANh it lies 4.6 meV per Cu below them.", "This state strains the crystal by up to 1.6% and shifts atoms by up to 0.04 Å, which is averaged out in the structure above. Before that averaging, Cu has 4 O (1 at 1.86 and 3 at 1.97 Å).", "r²SCAN had relaxed the crystal to 9.42 Å³ per atom.", "Band gap (r²SCANh): 1.88 eV, indirect. The least direct gap is 1.91 eV. That is in the zone of the magnetic cell, which is twice as large as the crystal's primitive cell and folds its bands. On this structure r²SCAN's gap is 0.23 eV, and its least direct gap is 0.24 eV."]}, "run_times": {"this_calculation": ["r²SCAN single point, 3 runs (14 atoms, spin-polarised): from 8 s to 27 s (both of those: 5×5×5 k-mesh, light settings) on 4 vCPUs (AMD EPYC), summing to 45 s.", "r²SCAN relaxation, 5 runs (spin-polarised): from 8 s (14 atoms, 7×7×7 k-mesh, 5 steps) to 16 s (28 atoms, 196 k-points, 6 steps) on 16 vCPUs (AMD EPYC), summing to 62 s.", "r²SCAN single point, 18 runs: from 3 s (14 atoms, 5×5×5 k-mesh, light settings) to 33 s (14 atoms, 7×7×7 k-mesh, spin-polarised) on 4 vCPUs, summing to 4.4 min.", "r²SCAN single point, 11 runs (spin-polarised): from 4 s (28 atoms, 98 k-points, light settings) to 14 s (14 atoms, 9×9×9 k-mesh) on 16 vCPUs, summing to 93 s.", "r²SCANh single point, 3 runs (spin-polarised): from 27 s (14 atoms, 4×4×4 k-mesh) to 34 s (28 atoms, 32 k-points) on 16 vCPUs (AMD EPYC), summing to 90 s.", "PBEsol+U single point, 4 runs (spin-polarised): from 14 s (14 atoms, 3×3×3 k-mesh) to 19 s (28 atoms, 16 k-points) on 4 vCPUs (Intel Xeon), summing to 67 s.", "PBEsol+U search for the lowest filling of the orbitals, 2 runs (spin-polarised, light settings): 45 s (14 atoms, 3×3×3 k-mesh) and 68 s (28 atoms, 16 k-points) on 4 vCPUs (Intel Xeon).", "r²SCANh single point, 2 runs (spin-polarised): 49 s (14 atoms, 4×4×4 k-mesh) and 2.4 min (28 atoms, 32 k-points) on 16 vCPUs.", "r²SCANh relaxation, 2 runs (spin-polarised, 5 steps): 3.1 min (14 atoms, 4×4×4 k-mesh) and 6.9 min (28 atoms, 32 k-points) on 16 vCPUs.", "r²SCAN single point with band energies, 2 runs (28 atoms, 200 k-points, spin-polarised): 12 s (bands at 68 k-points) and 14 s (bands at 14 k-points) on 16 vCPUs (AMD EPYC).", "Together these used 5.3 vCPU-hours."]}}